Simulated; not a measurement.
{"formula": "MgZr3N", "space_group": "Pm-3m", "property": "surface energy and work function", "of": {"face": "(1 1 0)", "termination": "half a plane of Zr, with MgZrN at 1.60 Å beneath it as cut"}, "method": {"name": "r²SCAN on a slab", "program": "dft", "known_error": "In our r²SCAN tests, work functions were 0.2 eV too low on average and up to 0.7 (37 faces of 16 crystals), and five elements' mean surface energies within 21% of measurement; compounds' are untested."}, "notes": ["The surface stress is rough: in our test on one face of a metal, it went from 0.8 to 1.9 N/m with the mesh and the thickness.", "The cut leaves half of one plane on each side, and a face that ends in a whole plane can have very different values.", "The cut breaks 20.8 Mg–Zr (3.19 Å), 20.8 Zr–Zr (3.19 Å) and 6.9 Zr–N (2.26 Å) bonds per nm², for the two new faces together.", "The slab is bare and stoichiometric. A learned potential (PET-OMat) chose its cut and starting positions, from which r²SCAN relaxed it. A reconstruction may have been missed, and no other thickness was tried."], "values": {"surface_energy_J_per_m2": 2.05, "work_function_eV": 3.4, "tensile_surface_stress_averaged_over_directions_N_per_m": 1.0, "outer_atoms_move_out_from_slab_middle_A": {"Zr": -0.13}}, "structure": {"cell": {"a": 4.518}, "sites": [["Mg", "1a", 0, 0, 0], ["Zr", "3c", 0, 0.5, 0.5], ["N", "1b", 0.5, 0.5, 0.5]], "relaxed_in": "r²SCAN", "starting_structure": "a calculated one, made by putting other elements into a structure from the Materials Project or the Crystallography Open Database and relaxing it with the learned potential PET-OMat", "slab": {"atoms": 50, "thickness_A": 16.0, "surface_cell": {"a": 6.39, "b": 9.04, "gamma": 90.0}}}, "ground_state": {"method": "r²SCAN", "program": "dft", "energy_above_hull_meV_per_atom": 34, "magnetic_order": "none"}, "notes_on_the_results": {"notes": ["Another cut of this face gives 2.12 J/m², as the mean of its two sides."]}, "run_times": {"this_property": ["The learned potential PET-OMat, first guess at the structure, which DFT may not use (5 atoms): 11 s on 4 vCPUs (AMD EPYC).", "The learned potential PET-OMat, screening and relaxations of candidate slabs, 3 runs (at most 112 atoms): from 31 s (1 face) to 95 s (7 faces) on 16 vCPUs, summing to 2.8 min.", "r²SCAN relaxation in a fixed cell (15 atoms, 64 k-points, cell with vacuum, 5 steps): 24 s on 4 vCPUs (Intel Xeon 6975P-C).", "r²SCAN single point, 3 runs: from 8 s (5 atoms, 2,160 k-points) to 2.3 min (10 atoms, 1,125 k-points) on 4 vCPUs, summing to 3.3 min.", "r²SCAN single point (10 atoms, 1,134 k-points): 38 s on 16 vCPUs (Intel Xeon).", "r²SCAN relaxation in a fixed cell, 4 runs (cell with vacuum): from 22 s (30 atoms, 36 k-points, 5 steps) to 82 s (60 atoms, 24 k-points, 5 steps) on 16 vCPUs (AMD EPYC), summing to 3.2 min.", "r²SCAN single point, 4 runs (cell with vacuum): from 27 s (30 atoms, 81 k-points) to 70 s (60 atoms, 45 k-points) on 16 vCPUs (AMD EPYC), summing to 3.0 min.", "r²SCAN single point, 2 runs (5 atoms): 26 s (2,025 k-points) and 27 s (2,268 k-points) on 4 vCPUs (AMD EPYC).", "Together these used 2.9 vCPU-hours.", "These runs were for 5 cuts of its faces together."]}}